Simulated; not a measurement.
{"formula": "ZrTi3Zn4", "space_group": "P4/mmm", "property": "Bader charges", "method": {"name": "r²SCAN, with Bader's analysis of the density", "program": "our DFT code", "known_error": "In our tests on over 100 crystals, our DFT code's and VASP's mean charges of an element differed by 0.01 e in the median, and by about 0.3 e at most, in perchlorates, where our DFT code's match a calculation with all the electrons."}, "notes": ["Sites are numbered by element in the order of the structure's list, and are given only where an element's atoms differ by 0.05 e or more.", "A Bader charge is not an oxidation state: in a salt it's usually smaller, and in an alloy it also counts how the atoms share the space.", "Our own script averages the atoms' charges, and gives any maximum of the density on a bond between two like atoms of a non-metal or metalloid to those atoms.", "Electrons between the atoms, as in an electride, count as an atom's unless the density has a maximum there."], "caution": "The crystal's structure or ground state is in some doubt; see the notes after the results.", "values": {"mean_charges_e": {"Zr": 1.13, "Ti": 1.07, "Zn": -1.08}, "charges_of_unlike_sites_e": {"Ti1": 1.09, "Ti2": 1.02, "Ti3": 1.09}, "mean_basin_volumes_Å3": {"Zr": 16.0, "Ti": 12.4, "Zn": 18.8}}, "structure": {"cell": {"a": 4.492, "c": 6.373}, "sites": [["Zr", "1a", 0, 0, 0], ["Ti", "1b", 0, 0, 0.5], ["Ti", "1c", 0.5, 0.5, 0], ["Ti", "1d", 0.5, 0.5, 0.5], ["Zn", "4i", 0, 0.5, 0.2649]], "relaxed_in": "r²SCAN", "starting_structure": "a calculated one from the Alexandria database"}, "ground_state": {"method": "r²SCAN", "program": "our DFT code", "energy_above_hull_meV_per_atom": 38, "magnetic_order": "antiferromagnetic"}, "notes_on_the_results": {"notes": ["The remaining notes are on the crystal's structure and ground state.", "DFT often gives a metal weak moments that the real one lacks, so this one's may not be real."]}, "run_times": {"this_property": ["Our DFT code, r²SCAN single point with Bader charges (16 atoms, 320 k-points, spin-polarised): 30 s on 16 vCPUs (AMD EPYC)."]}}